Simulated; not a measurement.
{"formula": "Zr10In3Sb3", "space_group": "P-62m", "property": "relaxed structure and formation energy", "method": {"name": "r²SCAN", "program": "dft", "known_error": "On alloys and other crystals with few anions or none in our tests, it missed measured formation enthalpies by 0.05 eV per atom and volumes by 1.5% on average. Its competing phases and elements may have used any of our builds. Put on one zero, their energies agreed within 0.13 meV per atom in nine of ten, but about one magnetic run in fifty ended in another state."}, "notes": ["A learned potential took the relaxation's first steps, and DFT finished it. No distortion of lower symmetry was looked for, except any that an order of spins or orbitals brings, so the crystal may be unstable against one.", "The values with spin–orbit coupling rest on a further run, with no atom moved. All the others leave it out.", "The hull is built from a list of measured and predicted phases of these elements, in the same method. Most of those were relaxed by a learned potential and then loosely by DFT, which in a few left the potential's cell as it was.", "In our tests the cohesive energies of 22 transition metals missed by 0.4 eV per atom on average, and a compound carries its elements' errors in proportion.", "The states at the Fermi level are averaged over about 0.1 eV.", "A label such as Zr1 counts that element's sites, in the structure's order.", "The formation energy is relative to ω-Zr (lower in r²SCAN than its usual form), tetragonal In and rhombohedral Sb.", "Our list of phases has no other structure of this formula, so none was compared."], "values": {"formation_energy_eV_per_atom": -0.607, "energy_above_hull_meV_per_atom": 4, "cohesive_energy_eV_per_atom": 5.09, "band_gap_eV": 0.0, "states_at_fermi_level_per_eV_per_atom": 0.48, "unenhanced_sommerfeld_coefficient_mJ_per_K2_per_mol_of_atoms": 1.13, "density_g_per_cm3": 7.42, "volume_Å3_per_atom": 22.68, "magnetic_order": "none", "formation_energy_with_spin_orbit_eV_per_atom": -0.61, "band_gap_with_spin_orbit_eV": 0.0, "states_at_fermi_level_with_spin_orbit_per_eV_per_atom": 0.48, "dimensions_of_bonding": 3, "is_polar": false, "nearest_neighbours_Å": {"Zr–Zr": 2.88, "Zr–In": 2.92, "Zr–Sb": 2.92}, "neighbours": {"Zr1": "3 In (2 at 2.92 and 1 at 3.07 Å), 2 Sb at 3.14 Å and 10 Zr (4 at 3.56, 4 at 3.58 and 2 at 3.66 Å)", "Zr2": "3 Sb (2 at 2.92 and 1 at 3.08 Å), 2 In at 3.14 Å and 10 Zr (4 at 3.57, 4 at 3.58 and 2 at 3.64 Å)", "Zr3": "8 Zr (2 at 2.88 to 2.90 and 6 at 3.56 to 3.57 Å), 3 In at 3.00 Å and 3 Sb at 3.00 Å", "In": "9 Zr at 2.92 to 3.14 Å and 2 Sb at 3.43 Å", "Sb": "9 Zr at 2.92 to 3.14 Å and 2 In at 3.43 Å"}, "lowest_mixture_of_other_formulas": [{"formula": "Zr5InSb2", "space_group": "I4/mcm", "share_of_atoms": 0.75, "formation_energy_eV_per_atom": -0.691, "structure_is_by_analogy": true}, {"formula": "Zr5In3", "space_group": "I4/mcm", "share_of_atoms": 0.25, "formation_energy_eV_per_atom": -0.375, "structure_is_by_analogy": true}], "energy_above_that_mixture_meV_per_atom": 4}, "structure": {"cell": {"a": 8.512, "c": 5.782}, "sites": [["Zr", "3f", 0.2483, 0, 0], ["Zr", "3g", 0.753, 0, 0.5], ["Zr", "4h", "1/3", "2/3", 0.2494], ["In", "3f", 0.6093, 0, 0], ["Sb", "3g", 0.3917, 0, 0.5]], "relaxed_in": "r²SCAN", "before_relaxation": {"source": "a calculated one, made by putting other elements into a structure from the Materials Project or the Crystallography Open Database and relaxing it with the learned potential PET-OMat", "space_group": "P-62m", "cell": {"a": 8.528, "c": 5.804}, "sites": [["Zr", "3f", 0.2452, 0, 0], ["Zr", "3g", 0.7535, 0, 0.5], ["Zr", "4h", "1/3", "2/3", 0.2496], ["In", "3f", 0.6079, 0, 0], ["Sb", "3g", 0.3911, 0, 0.5]]}}, "notes_on_the_results": {"notes": ["No lower state came from starting with parallel or opposed spins."]}, "run_times": {"relaxation_and_ground_state": ["The learned potential PET-MAD, first guess at the structure, which DFT may not use (16 atoms): 10 s on 4 vCPUs (AMD EPYC).", "r²SCAN single point, 7 runs (16 atoms): from 13 s (96 k-points, light settings) to 39 s (96 k-points, spin-polarised, light settings) on 4 vCPUs (AMD EPYC), summing to 3.8 min.", "r²SCAN single point, 4 runs (spin-polarised, light settings): from 22 s to 43 s (both of those: 32 atoms, 48 k-points) on 16 vCPUs (AMD EPYC), summing to 1.9 min.", "r²SCAN relaxation (16 atoms, 175 k-points, 5 steps): 15 s on 16 vCPUs (AMD EPYC).", "r²SCAN single point with band energies (16 atoms, 175 k-points, bands at 78 k-points): 27 s on 16 vCPUs (AMD EPYC).", "r²SCAN single point with density of states (16 atoms, 80 k-points, 640-point k-mesh for the density of states): 20 s on 16 vCPUs (AMD EPYC).", "r²SCAN+SOC single point with density of states (16 atoms, 80 k-points, 640-point k-mesh for the density of states): 58 s on 16 vCPUs (AMD EPYC).", "Together these used 79 vCPU-minutes."]}}